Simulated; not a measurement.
{"formula": "C18H12Dy2O14", "space_group": "P-1", "property": "effective masses", "method": {"name": "r²SCAN+rVV10 without spin–orbit coupling or phonons, as the bare bands' conductivity masses, averaged over each edge's carriers at 300 K", "program": "Our DFT code and BoltzTraP2 26.3.1"}, "notes": ["A carrier's mass is the harmonic mean over directions.", "The distance to the next band is the least at one k-point, among the states within 0.1 eV of the edge.", "A density-of-states mass gives the effective density of states at 300 K, and can lie under the conductivity mass where a band isn't parabolic.", "Real 4f levels, which are left out, can lie within the gap, and then take the place of a band edge.", "Values are capped at 50 mₑ. A heavier mass is only rough, and the interpolation's noise can make it far too light.", "Coordinates of k are in the reciprocal axes of the conventional cell.", "The remaining notes are on the crystal's structure and ground state.", "Dy is calculated as trivalent, with its 4f electrons held in the core, so their moment and levels are left out. Its PAW file is pslibrary's, regenerated with an added f projector that was set by agreement with VASP.", "The gap in r²SCAN+rVV10 is usually too narrow, but the 4f levels that are left out, above all Pr's and Tb's, can really lie inside a wide gap, and make the real one narrower still."], "caution": "Some of these results are doubtful; see the notes after them.", "structure": {"cell": {"a": 7.028, "b": 7.487, "c": 10.1, "alpha": 75.06, "beta": 72.07, "gamma": 87.9}, "sites": [["Dy", "2i", 0.1862, 0.2844, 0.487], ["H", "2i", 0.2243, 0.4154, 0.1509], ["H", "2i", 0.1895, 0.8028, 0.0857], ["H", "2i", 0.3384, 0.3924, 0.8994], ["H", "2i", 0.2774, 0.6619, 0.3271], ["H", "2i", 0.4387, 0.8069, 0.8494], ["H", "2i", 0.4922, 0.5869, 0.3286], ["C", "2i", 0.0651, 0.4893, 0.8575], ["C", "2i", 0.126, 0.4508, 0.0851], ["C", "2i", 0.1296, 0.464, 0.7095], ["C", "2i", 0.1905, 0.4395, 0.9436], ["C", "2i", 0.2124, 0.9886, 0.2761], ["C", "2i", 0.3264, 0.8879, 0.0478], ["C", "2i", 0.3602, 0.9971, 0.1322], ["C", "2i", 0.419, 0.9286, 0.5569], ["C", "2i", 0.4655, 0.89, 0.916], ["O", "2i", 0.0354, 0.5326, 0.6205], ["O", "2i", 0.1142, 0.8358, 0.3437], ["O", "2i", 0.1961, 0.1278, 0.3246], ["O", "2i", 0.25, 0.9878, 0.6053], ["O", "2i", 0.2719, 0.3587, 0.675], ["O", "2i", 0.3578, 0.5517, 0.3309], ["O", "2i", 0.4722, 0.7655, 0.5908]], "relaxed_in": "r²SCAN+rVV10", "starting_structure": "a measured one from the Crystallography Open Database"}, "values": {"electron_mass_mₑ": 3.7, "electron_masses_by_direction_mₑ": {"at 27° from the normal to the bc plane": 2.5, "at 13° from [101]": 3.5, "at 17° from the normal to the ac plane": 7.5}, "electron_density_of_states_mass_mₑ": 3.1, "effective_density_of_conduction_states_at_300_K_per_cm3": 1.3e+20, "conduction_bottom_at": "zone-boundary point k = (0.5, −0.5, 0)", "distance_to_the_next_conduction_band_eV": 0.22, "hole_mass_mₑ": 33, "hole_masses_by_direction_mₑ": {"at 4° from [1−10]": 18, "at 8° from [11−1]": 37, "at 7° from [111]": "over 50"}, "hole_density_of_states_mass_mₑ": 15, "effective_density_of_valence_states_at_300_K_per_cm3": 1.5e+21, "valence_top_at": "zone-boundary point k = (0, 0.5, 0.5)", "distance_to_the_next_valence_band_eV": 0.28}, "ground_state": {"method": "r²SCAN+rVV10", "program": "our DFT code", "energy_above_hull_meV_per_atom": 135, "magnetic_order_without_4f_moments": "none"}, "notes_on_the_results": {"notes": ["Holes, whose edge lies at the zone-boundary point k = (0, 0.5, 0.5): 17.6 mₑ at 4° from [1−10], 36.9 at 8° from [11−1] and 170 at 7° from [111], with a harmonic mean of 33.5. Their density-of-states mass, with all bands and valleys, is 15.2 mₑ. At the edge's own wavevector, the next band lies 0.46 eV lower. Among the states within 0.1 eV of the edge, that vertical distance falls to about 0.28 eV.", "HSE06 puts the valence top at zone-boundary point k = (0.5, −0.5, 0), so the holes' masses may differ from these."], "on_the_method": {"known_error": "We have no test on bands as narrow as its electrons' and holes', whose masses depend strongly on the functional, and whose real carriers often hop as small polarons."}}, "run_times": {"this_property": ["Our DFT code, r²SCAN+rVV10 single point with band energies, 4 runs (46 atoms, 24 k-points): from 22 s (bands at 61 k-points) to 44 s (bands at 320 k-points) on 16 vCPUs (AMD EPYC), summing to 2.4 min.", "BoltzTraP2, band interpolation and Boltzmann transport (46 atoms, 6 bands, 314 irreducible k-points): 3 s on 4 vCPUs (Intel Xeon).", "Together these used 38 vCPU-minutes."]}}